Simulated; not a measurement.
{"formula": "YWN3", "space_group": "Ama2", "property": "spontaneous polarisation and its reversal", "method": {"name": "r²SCAN, by the Berry phase along a path from a relaxed non-polar structure, at 0 K", "program": "The DFT code, with our own scripts for that structure, the path, the branch and the barrier", "known_error": "In our tests on 22 ferroelectric phases, the polarisation at 0 K was typically 28% from the one measured at finite temperature and usually too high, by half or more in all five with barriers under 5 meV per atom. At worst it was 6.6 times the measured one in SrBi₂Ta₂O₉ and 3.5 times in Sn₂P₂S₆, or 1.9 and 2.3 times other published values, which we took up only after seeing those misses. No measurement tests the barrier or the field."}, "notes": ["The polarisation is the change from the reference, a non-polar structure halfway to the reversed crystal, on the one branch that the Berry phase follows over 7 points of a path from there to the crystal, which are interpolated and not relaxed. It is the charge that this route carries, and one that moves other atoms, or turns whole molecules, can give another size or the opposite sign.", "The reference was relaxed with its symmetry held, and is given with its own axes, origin and order of sites.", "The ideal field comes from the path's steepest slope of the energy against the polarisation, with the whole crystal turning over at once. Real crystals switch at far lower fields, by moving the walls between domains, if they don't break down first.", "The search went on to far references, which take a large shear, or a shift of over 1.2 Å for some atom or 0.56 Å as a root mean square.", "Of four far references that were found, DFT was given only the two that a learned potential, PET-OMat, chose after relaxing each itself. No value here is the potential's.", "The values leave out spin–orbit coupling.", "The remaining notes are on the crystal's structure and ground state.", "The gap in r²SCAN is typically 20 to 30% too narrow, by our tests."], "caution": "Some of these results are doubtful; see the notes after them.", "structure": {"cell": {"a": 3.746, "b": 14.556, "c": 5.427}, "sites": [["Y", "4b", 0.25, 0.1704, 0], ["W", "4b", 0.25, 0.4117, 0.0486], ["N", "4b", 0.25, 0.0553, 0.6384], ["N", "4b", 0.25, 0.3033, 0.2284], ["N", "4b", 0.25, 0.3827, 0.7273]], "relaxed_in": "r²SCAN", "starting_structure": "a calculated one from the Materials Project"}, "values": {"spontaneous_polarisation_μC_per_cm2": 7.5, "switching_barrier_upper_bound_meV_per_atom": 20.0, "polar_well_depth_upper_bound_meV_per_atom": 8.5, "ideal_switching_field_upper_bound_MV_per_cm": 100, "its_components_along_the_axes_μC_per_cm2": {"c": -7.5}, "quanta_between_branches_μC_per_cm2": {"c": 58.8}, "shifts_along_the_polarisation_Å": {"Y": 0.17, "W": -0.09, "N1": -0.58, "N2": 0.26, "N3": 0.32}, "reference_band_gap_eV": 1.55, "reference_energy_above_the_crystal_meV_per_atom": 8.5, "reference_structure": {"space_group": "Cmcm", "cell": {"a": 5.688, "b": 15.025, "c": 3.73}, "sites": [["Y", "4c", 0, 0.1994, 0.25], ["W", "4c", 0, 0.4083, 0.25], ["N", "4c", 0, 0.5508, 0.25], ["N", "8g", 0.2446, 0.3287, 0.25]]}}, "ground_state": {"method": "r²SCAN", "program": "dft", "energy_above_hull_meV_per_atom": 35, "magnetic_order": "none"}, "notes_on_the_results": {"notes": ["The shifts of the crystal's sites run from the reference to the crystal, and are measured from the mean of the N atoms. The largest shift in any direction is 0.85 Å, of N.", "The path has a hump, 47% of the way from the crystal to the reference. It may be far smaller or absent on a better path, and another route could be easier. Without the hump, the barrier would be the reference's own height.", "The path has a gap at every point that was calculated.", "A far one, in space group P2_1/m, lies 135 meV per atom above the crystal. It gives no polarisation, since it has no gap, or one under 0.15 eV, in r²SCAN (whose gaps are usually too narrow).", "A far one, in space group P2/m, lies 817 meV per atom above the crystal. It gives no polarisation, since it has no gap, or one under 0.15 eV, in r²SCAN (whose gaps are usually too narrow).", "The remaining notes are on the crystal's structure and ground state.", "The crystal lies 35 meV per atom above another structure of this formula, one from our own calculations in space group Pnma."]}, "run_times": {"this_property": ["r²SCAN relaxation, 4 runs (10 atoms): from 14 s (80 k-points, 8 steps) to 24 s (72 k-points, 14 steps) on 4 vCPUs (AMD EPYC), summing to 78 s.", "r²SCAN relaxation, 4 runs (10 atoms): from 6 s (150 k-points, 4 steps) to 14 s (660 k-points, 5 steps) on 16 vCPUs (AMD EPYC), summing to 42 s.", "r²SCAN single point, 3 runs (10 atoms): from 14 s (240 k-points) to 23 s (720 k-points) on 4 vCPUs (AMD EPYC), summing to 53 s.", "r²SCAN single point (10 atoms, 660 k-points): 11 s on 16 vCPUs (AMD EPYC).", "r²SCAN single point with band energies, 3 runs (10 atoms): from 8 s (60 k-points, bands at 4 k-points) to 18 s (60 k-points, bands at 77 k-points) on 4 vCPUs (AMD EPYC), summing to 37 s.", "r²SCAN single point with band energies, 2 runs (10 atoms, 180 k-points): 9 s (bands at 288 k-points) and 27 s (bands at 1,686 k-points) on 16 vCPUs (AMD EPYC).", "r²SCAN single point with Berry-phase polarisation, 7 runs (10 atoms, 324 k-points): 33 to 57 s each on 4 vCPUs (AMD EPYC), summing to 5.3 min.", "The learned potential PET-OMat, screening of polarisation-switching paths (10 atoms, 4 paths): 19 s on 4 vCPUs (Intel Xeon).", "Together these used 57 vCPU-minutes."]}}